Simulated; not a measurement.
{"formula": "La3MgAl2", "space_group": "P-3m1", "property": "orbital make-up of the electronic states", "method": {"name": "r²SCAN, with Löwdin's projections of the states", "program": "our DFT code", "known_error": "In our tests on 61 crystals, our DFT code and VASP agreed within 0.05 eV on a centre and 1 point on a share nine times in ten, but another choice of orbitals often changes a share by 10 to 60% of itself, and typically moves a centre by 0.1 eV, or by 0.3 for an early metal's d and 0.7 for a metal's p."}, "notes": ["Our DFT code projects the states on free atoms' orbitals, made orthogonal by Löwdin's method, and our own script averages over energy, so counts and shares are approximate.", "A shell's centre is the mean energy of the middle 80% of its filled states, over all its element's atoms, and its marks are the means around their 10% and 90% points. Its count includes its share of the bonds, so a formally empty shell has one too.", "Energies are from the Fermi level, and states are counted down to −12 eV, or −17 for La 5d and Al 3p. A shell may have gaps between its marks, so its centre is a mean and needn't be a level. Weight in a distant band can pull a mark far out, and the centre too.", "Densities of states are of both spins, and are converged to about 5%, except beside narrow peaks and in dips. Those at the Fermi level are averaged over about 0.1 eV, so beside a steep edge they take in its tail.", "The rest of the states lies in shells that aren't named, such as most elements' outer s, or in no orbital, as between the atoms. Most metals' empty p shells aren't projected on, so their neighbours' counts and shares take in part of that weight.", "The d shell of La is wide enough to take in part of the neighbours' states, so its weight in the filled states and at the Fermi level can be too high.", "The f shell of La is empty in the free atom, so its count is mixed in from other states, and its weight in the filled states and at the Fermi level depends much on the projection."], "values": {"filled_shells": {"La 5d": {"electrons_per_atom": 2.4, "centre_eV": -1.49, "lower_mark_eV": -4.2, "upper_mark_eV": -0.2}, "La 4f": {"electrons_per_atom": 0.1, "centre_eV": -0.81, "lower_mark_eV": -2.5, "upper_mark_eV": -0.1}, "Al 3p": {"electrons_per_atom": 2.1, "centre_eV": -1.3, "lower_mark_eV": -2.9, "upper_mark_eV": -0.3}}, "states_at_the_fermi_level_per_eV_per_atom": 0.59, "mean_states_per_eV_per_atom_in_ranges_from_the_fermi_level": {"−1.5 to 0 eV": 0.9, "−0.3 to 0 eV": 0.89, "0 to 0.3 eV": 0.51, "0 to 1.5 eV": 0.97}, "shares_at_the_fermi_level_percent": {"La 5d": 63, "Al 3p": 18, "La 4f": 7, "the rest": 12}, "states_at_the_fermi_level_per_eV_per_atom_of_its_element": {"La 5d": 0.74, "La 4f": 0.084, "Al 3p": 0.31}}, "structure": {"cell": {"a": 5.461, "c": 13.387}, "sites": [["La", "2c", 0, 0, 0.2421], ["La", "2d", "1/3", "2/3", 0.0753], ["La", "2d", "1/3", "2/3", 0.582], ["Mg", "2d", "1/3", "2/3", 0.3285], ["Al", "1a", 0, 0, 0], ["Al", "1b", 0, 0, 0.5], ["Al", "2d", "1/3", "2/3", 0.8249]], "relaxed_in": "r²SCAN", "starting_structure": "a calculated one from the Alexandria database"}, "ground_state": {"method": "r²SCAN", "program": "our DFT code", "energy_above_hull_meV_per_atom": 43, "magnetic_order": "none"}, "notes_on_the_results": {"notes": ["Within 1.5 eV of the Fermi level the density of states, per eV and atom and averaged over about 0.1 eV, is highest (1.77) at +1.00 eV. Within 1.5 eV of the Fermi level it is lowest (0.31) at +0.50 eV."]}, "run_times": {"this_property": ["Our DFT code, r²SCAN single point with density of states (12 atoms, 192 k-points, 980-point k-mesh for the density of states): 19 s on 16 vCPUs (AMD EPYC)."]}}